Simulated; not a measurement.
{"formula": "AmPt6B2", "space_group": "P6/mmm", "property": "electric field gradients and quadrupole couplings", "method": {"name": "r²SCAN", "program": "dft", "known_error": "These runs use the DFT code's usual PAW data, as the ground state did."}, "notes": ["The gradients are for atoms at rest. Vzz is the tensor's principal value of largest size. A coupling is the size of eQVzz/h, for the isotope's tabulated quadrupole moment Q (Stone, IAEA, INDC(NDS)-0833, 2021).", "Spin–orbit coupling is left out, which can move the gradients at and beside Am and Pt. In our tests it moved some heavy elements' by next to nothing, and Bi's in Bi₂Se₃ by over half.", "We haven't compared a gradient at Pt with measurement, so the known error doesn't cover it.", "The gradients are those of the magnetic state, whose order, uneven filling of the orbitals or slight distortion can give a site a gradient or an asymmetry that the structure's symmetry forbids. Where it makes a site's atoms differ, the largest is given. An NQR line leaves out the hyperfine field of that order, which would split it.", "The remaining notes are on the crystal's structure and ground state.", "Nearly all the compounds of Am from which the hull is built are copies of like elements' compounds, so a missing competing phase is likelier than usual.", "A partly filled 5f shell has several states in r²SCAN, and a calculation can end in one that is up to 0.1 eV per atom above the lowest, with another gap and another ranking of the magnetic orders. In our tests, r²SCAN's volumes for metals with moments on americium ran from 4 to 15% too large. In our tests against measurement, r²SCAN bound trivalent americium too weakly, by about 0.8 eV for each Am atom, and tetravalent by 0.4. So it can make americium divalent where it really isn't.", "The ground state's moments on americium are the spins alone, without the orbital moments that spin–orbit coupling brings. In trivalent americium, the usual kind, the orbital moment cancels the spin, so americium may really have no moment.", "DFT can miss strong correlation in the 5f bands of americium, so the real states at the Fermi level may be quite different.", "r²SCAN can give a metal moments that are too large, or that the real one lacks, and can choose the wrong order."], "caution": "Some of these results are doubtful; see the notes after them.", "values": {"sites": {"Am": {"Vzz_1e21_V_per_m2": null}, "Pt": {"Vzz_1e21_V_per_m2": 18.2, "asymmetry": 0.03, "Vzz_axis": "at right angles to c"}, "B": {"Vzz_1e21_V_per_m2": -0.14, "asymmetry": 0.05, "isotope": "11B", "quadrupole_coupling_size_MHz": 0.142, "highest_NQR_line_MHz": 0.071}}}, "structure": {"cell": {"a": 5.596, "c": 5.52}, "sites": [["Am", "1a", 0, 0, 0], ["Pt", "6i", 0.5, 0, 0.2464], ["B", "2d", "1/3", "2/3", 0.5]], "relaxed_in": "r²SCAN", "starting_structure": "a guess, made by putting other elements into another crystal's structure, with its cell estimated from like compounds, by learned potentials and a fit to DFT's volumes"}, "ground_state": {"method": "r²SCAN", "program": "dft", "energy_above_hull_meV_per_atom": 0, "magnetic_order": "antiferromagnetic", "kind_of_order_is_decided_in_this_method": false}, "notes_on_the_results": {"notes": ["In 10²¹ V/m², Vzz comes out as +44.3 (asymmetry 0.00) at Am. That isn't given as a value, since the f shell may be partly filled, and this calculation can't be relied on for which of its orbitals are filled.", "Among the atoms of Pt, Vzz lies along 3 different directions.", "By Löwdin's projections in the DFT code, Pt's d orbitals hold 8.88 electrons, and dxy + dx²−y² − (dxz + dyz)/2 − dz² is −0.23, with z along the axis of Vzz. These counts move charge from anions to cations, so they compare only between sites with like neighbours, and to about 0.03 electron. A positive imbalance makes Vzz more positive, but uneven p orbitals, which aren't counted, often outweigh it.", "The gradient at Pt is what is left of large parts that cancel.", "At B, a coarser mesh of k-points may change the gradient by up to a quarter, or by 0.04 × 10²¹ V/m² where it is small."]}, "run_times": {"this_property": ["r²SCAN single point with electric field gradients (18 atoms, 630 k-points, spin-polarised): 5.2 min on 16 vCPUs (Intel Xeon).", "r²SCAN single point with electric field gradients on a coarser k-mesh as a check (18 atoms, 294 k-points, spin-polarised): 93 s on 16 vCPUs (Intel Xeon).", "r²SCAN single point (18 atoms, 294 k-points, spin-polarised): 75 s on 16 vCPUs (AMD EPYC).", "Together these used 2.1 vCPU-hours."]}}